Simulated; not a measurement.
{"formula": "YMgRhPd", "space_group": "F-43m", "property": "optical response and colour of a metal", "method": {"name": "r²SCAN", "program": "dft", "known_error": "In our tests on 21 metals, its reflectance near 633 nm missed the measured one by 4 percentage points in the median, but by 19 to 28 in copper, TiN and AuAl₂, and in an earlier test by 38 in VN."}, "notes": ["The spectrum is that of independent particles, without local fields or spin–orbit coupling. The free electrons' damping isn't calculated, but taken as 0.1 eV. The transitions between bands are smeared by 0.1 eV, and their lifetimes, which would smooth peaks and dips, are left out.", "A reflectance is a flat surface's at normal incidence, and the colour is that of its mirror reflection in daylight. They and ε are means over polarisations. The film is free-standing and has that mean ε, and the sunlight is AM1.5G. The sphere is far smaller than the wavelength, and a value for a range is a mean over photon energy.", "The lowest plasmon is taken as the first energy at which ε₁ rises through zero with an ε₂ under 2, or under 5 if that zero is sharp. The strongest peak of energy loss can lie far higher. Over 8 eV ε₁ often grazes zero, so the plasmon can be many eV wide, and another zero could have counted. Its energy hasn't been tested against measurement."], "values": {"unscreened_plasma_energy_of_free_electrons_eV": 4.6, "lowest_plasmon_eV": 12.67, "interband_onset_eV": null, "reflectance_percent": {"450 nm": 44, "550 nm": 56, "633 nm": 64, "650 nm": 66}, "permittivity_at_633_nm": {"ε1": -8.8, "ε2": 12}, "interband_ε2": {"0.5 eV": 118, "0.75 eV": 36, "1 eV": 18, "1.25 eV": 17, "1.5 eV": 18, "2 eV": 11, "3 eV": 7.1, "5 eV": 7.1}, "plasmonic_quality_−ε1/ε2_at_633_nm": 0.75, "colour_CIELAB": {"L*": 80, "a*": 0, "b*": 12, "C*": 12}, "sunlight_absorbed_by_an_opaque_piece_percent": 35, "daylight_through_a_10_nm_film_percent": 38, "absorption_of_a_small_sphere_in_water_um2_per_um3": {"400 to 700 nm": 28, "700 to 1350 nm": 5.7}, "mean_interband_ε2_from_800_to_2500_nm": 32}, "structure": {"cell": {"a": 6.618}, "sites": [["Y", "4a", 0, 0, 0], ["Mg", "4b", 0.5, 0.5, 0.5], ["Rh", "4c", 0.25, 0.25, 0.25], ["Pd", "4d", 0.75, 0.75, 0.75]], "relaxed_in": "r²SCAN", "starting_structure": "a calculated one from the Alexandria database"}, "ground_state": {"method": "r²SCAN", "program": "dft", "energy_above_hull_meV_per_atom": 51, "magnetic_order": "none"}, "notes_on_the_results": {"notes": ["The mean ε₁ first rises through zero at 3.18 eV, but with an ε₂ of 7.0 that is too damped to count as a plasmon. The lowest zero that is sharp, or has little loss, is the plasmon at 12.67 eV.", "Up to 8 eV, the mean ε₂ of the transitions between bands has a local peak of 9.2 at 3.7 eV. It is already over 1 at 0.3 eV, the lowest energy that is looked at, so no onset is given. A clear window, in which it stays under 1 just above the plasmon, is looked for only where the plasmon lies under 5 eV.", "The absorption of a small sphere of it in water has no strong, clear peak between 0.5 and 5 eV, but rises to 56 μm² per μm³ by 5 eV. The sphere's plasmon needs ε₁ near −3.5 and a small ε₂."]}, "run_times": {"this_property": ["r²SCAN single point with independent-particle optics (4 atoms, 9×9×9 k-mesh, 66 bands, k·p interpolation between the k-points): 38 s on 4 vCPUs (Intel Xeon)."]}}